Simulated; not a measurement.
{"material": "amorphous SiO₂/largely crystalline HfO₂ with an oxide layer of 75% Sc and 25% Al", "family": "dipole layers between amorphous silica and largely crystalline hafnia", "design": {"dopant": "Sc", "codopant": "Al", "share": 25}, "added_cations_1e14_per_cm2": {"Al": 1.81, "Sc": 5.44}, "method": "Learned potentials made this structure. NEP89 quenched the two films, and PET-MAD relaxed them, and then, with every mass set to 25 u, melted the middle of the stack at 5000 K, held it at 3200 K for 4.5 ps, cooled it to 1400 K in 9 ps and then to 100 K, and relaxed it. r²SCAN at 500 eV (PAW, Γ point, dipole correction) then relaxed it for up to 12 steps, towards 0.12 eV/Å. Atoms tagged 0 stayed where the potentials put them, and those tagged 2 moved as one body. The undoped stacks' and crystalline oxides' values were calculated beforehand in the DFT code, with the same PAW files. A threshold shift is the vacuum step of a blank, which is the same stack with a layer of HfO₂, less this stack's.", "check_against_measurements": "This method missed its check: for six elements, differences between mean shifts were 0.32 V off, where 0.25 was allowed and predicting no change gives 0.44. That supports a large change's direction, and not its size. The other quantities are unchecked. Measured with Al alone, in other stacks: +40 mV for each 10¹⁴/cm² (Suarez-Segovia et al., IEEE Electron Device Letters), and +0.12 V for 0.56 nm of its oxide (Zheng et al., IEEE Transactions on Electron Devices, 2022). Measured with Sc alone, in other stacks: −0.05 V for a whole film of its oxide, with fixed charge taken out (Adachi et al., ECS Transactions 11(4), 157, 2007).", "limits": "There is no silicon channel, gate metal or fixed charge, and the layer was put at the interface by hand. The potentials have no explicit long-range electrostatics. PET-MAD's energies favour large dipoles more than r²SCAN's do, so it probably exaggerates differences between layers. The slab's free faces can set its gap. The melt's height is fixed by an assumed volume for each oxide, which the added thickness mostly repeats.", "note": "This is one small glass. Its step scatters from glass to glass by 0.6 to 1.2 V, depending on the layer, so only the mean of many is a prediction. A state's shares are as the DFT code divides it among the atoms, and another division would give other shares.", "zero_of_the_shifts": "The blank only adds HfO₂ to HfO₂, which should shift nothing, yet its vacuum step lies 0.26 ± 0.05 V from that of the stack with no layer, for an unknown cause. So the zero of these shifts is unsure by about that much, and those from the blank were mostly more negative than the measured ones. This layer's mean shift is negative from the blank and positive from the stack with no layer, so the calculation doesn't show which way it moves a threshold.", "threshold_shift_of_all_cells_V": {"mean": -0.063, "standard_error": 0.067, "cells": 127, "mean_from_the_stack_with_no_layer": 0.198}, "r2SCAN": {"vacuum_step_hafnia_less_silica_eV": -1.772, "slab_gap_eV": 4.209, "highest_filled_state_shares": {"O": 0.95, "Si": 0.02, "Hf": 0.01, "Al": 0.0, "Sc": 0.02}, "lowest_empty_state_shares": {"O": 0.39, "Si": 0.0, "Hf": 0.61, "Al": 0.0, "Sc": 0.0}, "threshold_shift_V": -0.09, "largest_force_left_eV_per_angstrom": 0.087, "dopants": {"Al": {"effective_coordination_number": 3.88, "oxygen_bond_angstrom": 1.764, "share_of_its_oxygens_on_Si": 0.25, "share_of_its_oxygens_on_Hf": 0.62}, "Sc": {"effective_coordination_number": 4.65, "oxygen_bond_angstrom": 2.057, "share_of_its_oxygens_on_Si": 0.38, "share_of_its_oxygens_on_Hf": 0.54}}, "Si_O_Si_bridges": 43, "oxygens_on_one_Si": 10, "O_O_bonds": 0}, "structure_from_the_learned_potentials": {"cell_angstrom": [10.5, 10.5, 28.0], "elements": "O O O O Si O Si O O O O O Si O O Si Si Si O Si Si O O O Si O Si O O Si O O O Si O O O O O Si Si O O Si O O O O O Si Si O O O O O O Si Si O Si O O O Si Si O O Si O O Si O Hf Hf O O O O O O O O O O O O Hf O O Hf Hf O O O Hf Hf O O Hf O Hf Hf O Hf Hf Hf Hf O O Hf O Hf O O O O O O O O O O Hf O O O O Hf Hf Hf Hf O O O O Hf O Hf O O Hf O O O Al O Sc Sc O Sc O O O O Sc O O Sc O O Sc O Al", "tags": "01001111001000010100011011110001001000001110110010001011111100011010110121211222221112211222122211121112112111222212111121112122211212222221211111111111111111111111", "positions_angstrom": [[7.958, 3.794, 7.533], [5.979, 8.547, 10.01], [5.118, 6.359, 5.232], [9.864, 5.05, 5.982], [2.95, 9.585, 9.511], [0.964, 3.006, 9.792], [3.788, 1.201, 11.31], [7.078, 9.63, 12.028], [9.252, 0.925, 7.684], [0.346, 1.408, 5.551], [3.865, 2.799, 11.129], [6.62, 9.999, 7.546], [1.799, 3.466, 8.495], [5.679, 4.941, 7.321], [5.818, 0.955, 5.374], [1.258, 8.439, 11.406], [1.825, 1.175, 6.228], [5.927, 8.455, 11.672], [1.164, 7.209, 6.439], [4.845, 2.131, 5.924], [5.746, 4.946, 5.689], [5.971, 3.641, 9.574], [5.279, 0.682, 10.943], [1.703, 10.051, 6.234], [10.363, 2.064, 10.515], [4.582, 5.253, 11.005], [9.782, 6.37, 12.156], [6.673, 4.55, 12.7], [5.318, 7.782, 7.562], [0.31, 5.913, 7.013], [3.46, 8.271, 5.888], [3.445, 0.924, 12.835], [8.858, 8.914, 8.713], [5.643, 9.071, 8.496], [2.764, 8.524, 10.759], [2.117, 8.838, 8.313], [7.311, 4.863, 5.224], [4.976, 3.59, 5.172], [1.847, 2.175, 7.516], [2.095, 8.552, 6.714], [9.633, 7.593, 9.354], [9.434, 10.457, 13.605], [7.618, 0.506, 9.794], [9.296, 1.217, 6.054], [8.971, 2.824, 10.559], [3.305, 3.95, 8.939], [4.357, 10.012, 8.813], [9.771, 6.56, 8.039], [9.082, 6.77, 10.67], [6.4, 3.652, 8.005], [5.002, 7.804, 5.962], [8.697, 2.614, 5.478], [0.377, 8.368, 10.046], [8.28, 0.032, 5.505], [10.201, 0.536, 9.954], [1.099, 9.748, 12.358], [0.74, 7.161, 12.255], [8.962, 0.034, 9.003], [6.852, 0.568, 11.197], [8.841, 6.618, 13.446], [6.719, 10.214, 5.909], [3.318, 1.574, 5.651], [5.481, 2.404, 7.434], [0.414, 1.823, 12.094], [0.339, 0.464, 13.101], [8.514, 4.124, 6.036], [2.696, 0.534, 10.269], [6.064, 8.851, 5.284], [4.424, 3.917, 10.116], [6.36, 6.938, 11.979], [1.253, 4.799, 7.746], [5.505, 5.593, 12.311], [6.394, 2.374, 21.004], [9.223, 9.273, 18.643], [7.858, 2.371, 22.397], [2.782, 7.533, 15.348], [10.37, 4.145, 19.174], [1.14, 5.874, 21.007], [1.141, 9.378, 21.004], [1.143, 2.377, 21.014], [9.116, 9.387, 20.806], [3.905, 7.628, 22.763], [7.714, 1.431, 15.565], [3.105, 0.265, 15.561], [2.674, 7.634, 18.325], [6.711, 4.119, 22.826], [3.868, 9.388, 20.808], [1.494, 0.517, 16.614], [4.915, 2.304, 17.034], [3.903, 4.126, 22.774], [5.281, 7.622, 21.297], [7.863, 5.871, 22.396], [7.622, 9.651, 17.447], [1.466, 7.627, 22.816], [9.119, 2.375, 20.815], [5.275, 0.624, 21.296], [3.007, 5.376, 14.819], [5.438, 5.832, 17.361], [2.048, 2.391, 17.122], [0.025, 0.627, 21.299], [4.976, 0.611, 19.136], [6.475, 7.703, 17.43], [3.875, 9.344, 18.744], [6.716, 7.622, 22.822], [3.894, 5.764, 18.644], [6.233, 0.615, 16.832], [7.863, 9.376, 22.393], [3.671, 2.287, 18.611], [9.944, 0.669, 19.021], [2.75, 3.328, 14.332], [2.613, 5.874, 22.393], [6.39, 9.373, 21.007], [2.612, 2.375, 22.401], [9.151, 4.126, 22.77], [5.862, 10.383, 14.942], [1.459, 0.624, 22.825], [9.329, 3.174, 14.034], [5.01, 3.998, 19.149], [7.41, 4.241, 15.778], [7.276, 1.977, 18.027], [9.15, 0.623, 22.771], [10.386, 7.667, 19.131], [2.503, 0.276, 18.352], [9.045, 6.057, 18.576], [6.708, 0.624, 22.822], [5.031, 9.272, 17.114], [3.901, 0.627, 22.77], [1.462, 4.128, 22.828], [0.028, 7.627, 21.294], [8.97, 2.552, 18.734], [1.426, 7.453, 16.824], [0.027, 4.124, 21.302], [0.418, 9.255, 16.948], [9.118, 5.877, 20.81], [9.155, 7.628, 22.763], [3.87, 5.872, 20.81], [2.612, 9.379, 22.391], [3.868, 2.379, 20.815], [5.275, 4.12, 21.301], [2.722, 5.354, 16.853], [6.392, 5.87, 21.011], [1.12, 4.128, 17.569], [5.072, 7.606, 19.177], [10.1, 4.761, 12.106], [2.552, 4.087, 18.978], [2.893, 1.561, 14.308], [7.841, 7.657, 19.016], [6.323, 3.904, 17.506], [7.565, 6.135, 14.89], [4.505, 5.772, 13.583], [7.551, 0.297, 13.916], [0.163, 5.913, 17.183], [7.897, 4.385, 18.674], [1.081, 1.163, 14.425], [1.124, 5.338, 14.457], [8.277, 3.506, 12.256], [8.164, 6.668, 16.772], [6.178, 7.573, 15.325], [0.663, 3.704, 13.495], [4.767, 8.755, 12.747], [7.324, 1.608, 12.35], [4.626, 8.788, 14.727], [9.882, 2.905, 16.884], [8.594, 2.948, 15.594]]}, "structure_after_r2SCAN": {"cell_angstrom": [10.5, 10.5, 28.0], "elements": "O O O O Si O Si O O O O O Si O O Si Si Si O Si Si O O O Si O Si O O Si O O O Si O O O O O Si Si O O Si O O O O O Si Si O O O O O O Si Si O Si O O O Si Si O O Si O O Si O Hf Hf O O O O O O O O O O O O Hf O O Hf Hf O O O Hf Hf O O Hf O Hf Hf O Hf Hf Hf Hf O O Hf O Hf O O O O O O O O O O Hf O O O O Hf Hf Hf Hf O O O O Hf O Hf O O Hf O O O Al O Sc Sc O Sc O O O O Sc O O Sc O O Sc O Al", "tags": "01001111001000010100011011110001001000001110110010001011111100011010110121211222221112211222122211121112112111222212111121112122211212222221211111111111111111111111", "positions_angstrom": [[7.958, 3.794, 7.533], [6.003, 8.525, 9.975], [5.118, 6.359, 5.232], [9.864, 5.05, 5.982], [2.955, 9.584, 9.499], [1.01, 2.98, 9.799], [3.799, 1.205, 11.275], [7.086, 9.626, 11.96], [9.252, 0.925, 7.684], [0.346, 1.408, 5.551], [3.87, 2.812, 11.118], [6.62, 9.999, 7.546], [1.799, 3.466, 8.495], [5.679, 4.941, 7.321], [5.818, 0.955, 5.374], [1.305, 8.383, 11.356], [1.825, 1.175, 6.228], [5.951, 8.443, 11.621], [1.164, 7.209, 6.439], [4.845, 2.131, 5.924], [5.746, 4.946, 5.689], [5.987, 3.618, 9.574], [5.287, 0.702, 10.884], [1.703, 10.051, 6.234], [10.418, 1.997, 10.469], [4.619, 5.276, 10.925], [9.856, 6.305, 12.066], [6.753, 4.578, 12.638], [5.318, 7.782, 7.562], [0.31, 5.913, 7.013], [3.46, 8.271, 5.888], [3.482, 0.893, 12.793], [8.858, 8.914, 8.713], [5.643, 9.071, 8.496], [2.806, 8.486, 10.71], [2.117, 8.838, 8.313], [7.311, 4.863, 5.224], [4.976, 3.59, 5.172], [1.847, 2.175, 7.516], [2.095, 8.552, 6.714], [9.639, 7.594, 9.336], [9.484, 10.403, 13.495], [7.63, 0.505, 9.761], [9.296, 1.217, 6.054], [9.02, 2.741, 10.478], [3.314, 3.947, 8.916], [4.357, 10.012, 8.813], [9.771, 6.56, 8.039], [9.103, 6.748, 10.633], [6.4, 3.652, 8.005], [5.002, 7.804, 5.962], [8.697, 2.614, 5.478], [0.39, 8.36, 10.02], [8.28, 0.032, 5.505], [10.245, 0.475, 9.915], [1.171, 9.66, 12.349], [0.833, 7.054, 12.141], [8.973, 0.025, 8.989], [6.851, 0.574, 11.148], [8.944, 6.569, 13.361], [6.719, 10.214, 5.909], [3.318, 1.574, 5.651], [5.481, 2.404, 7.434], [0.494, 1.74, 12.024], [0.405, 0.398, 13.041], [8.514, 4.124, 6.036], [2.694, 0.529, 10.254], [6.064, 8.851, 5.284], [4.434, 3.91, 10.083], [6.429, 6.941, 11.926], [1.253, 4.799, 7.746], [5.573, 5.593, 12.211], [6.568, 2.251, 20.734], [9.349, 9.147, 18.373], [8.032, 2.248, 22.127], [2.836, 7.468, 15.194], [10.511, 4.001, 18.927], [1.314, 5.751, 20.737], [1.315, 9.255, 20.734], [1.317, 2.254, 20.744], [9.29, 9.264, 20.536], [4.078, 7.505, 22.493], [7.798, 1.343, 15.437], [3.124, 0.126, 15.461], [2.778, 7.524, 18.118], [6.885, 3.996, 22.556], [4.042, 9.265, 20.538], [1.504, 0.419, 16.507], [5.002, 2.229, 16.788], [4.077, 4.003, 22.504], [5.454, 7.499, 21.028], [8.037, 5.748, 22.126], [7.706, 9.538, 17.233], [1.64, 7.504, 22.546], [9.293, 2.252, 20.545], [5.448, 0.501, 21.026], [3.059, 5.333, 14.647], [5.529, 5.715, 17.091], [2.17, 2.274, 16.935], [0.199, 0.504, 21.029], [5.13, 0.485, 18.838], [6.59, 7.61, 17.191], [3.959, 9.219, 18.499], [6.89, 7.499, 22.552], [4.017, 5.662, 18.393], [6.299, 0.519, 16.692], [8.037, 9.252, 22.123], [3.784, 2.187, 18.374], [10.107, 0.55, 18.72], [2.807, 3.272, 14.248], [2.787, 5.751, 22.123], [6.564, 9.25, 20.738], [2.785, 2.252, 22.131], [9.324, 4.003, 22.5], [5.88, 10.365, 14.794], [1.633, 0.501, 22.555], [9.408, 3.077, 13.845], [5.14, 3.892, 18.902], [7.502, 4.123, 15.559], [7.366, 1.879, 17.859], [9.324, 0.5, 22.501], [10.533, 7.541, 18.857], [2.59, 0.165, 18.2], [9.147, 5.934, 18.32], [6.882, 0.501, 22.552], [5.097, 9.149, 16.877], [4.075, 0.504, 22.5], [1.636, 4.005, 22.558], [0.202, 7.504, 21.024], [9.094, 2.43, 18.484], [1.475, 7.338, 16.653], [0.201, 4.0, 21.032], [0.459, 9.134, 16.746], [9.292, 5.754, 20.54], [9.329, 7.505, 22.493], [4.044, 5.749, 20.54], [2.786, 9.256, 22.121], [4.042, 2.256, 20.546], [5.449, 3.997, 21.031], [2.795, 5.289, 16.659], [6.566, 5.747, 20.741], [1.238, 4.012, 17.332], [5.21, 7.497, 18.918], [10.15, 4.7, 11.974], [2.681, 3.988, 18.744], [2.949, 1.502, 14.278], [7.98, 7.539, 18.782], [6.437, 3.795, 17.273], [7.562, 6.024, 14.655], [4.596, 5.746, 13.488], [7.592, 0.221, 13.812], [0.243, 5.774, 16.952], [8.032, 4.261, 18.433], [1.126, 1.112, 14.366], [1.175, 5.278, 14.293], [8.322, 3.475, 12.137], [8.236, 6.535, 16.535], [6.265, 7.541, 15.122], [0.737, 3.633, 13.342], [4.759, 8.731, 12.644], [7.34, 1.6, 12.298], [4.641, 8.76, 14.632], [10.003, 2.772, 16.642], [8.686, 2.844, 15.392]]}, "run_times": ["melt and quench of 2 cells with the learned potential PET-MAD, 64 runs (164 atoms): 2,057 to 5,938 s each on 4 vCPUs (AMD EPYC, Intel Xeon).", "r²SCAN relaxation, 128 runs (164 atoms): 103 to 852 s each on 16 vCPUs (AMD EPYC, Intel Xeon).", "HSE06 single point, 4 runs (164 atoms): 403 to 654 s each on 16 vCPUs (AMD EPYC)."]}